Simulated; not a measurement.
{"formula": "Ca3Ga2As4", "space_group": "Pnnm", "property": "Seebeck coefficient against doping and temperature", "of": {"carriers": "holes"}, "method": {"name": "Boltzmann equation at a constant relaxation time, on HSE06's bands with spin–orbit coupling, as our own script fitted them to its levels and r²SCAN's", "program": "The DFT code and BoltzTraP2 26.3.1", "known_error": "In our tests on 16 doped crystals with gaps under 1 eV in r²SCAN, it missed 66 measured coefficients by 20 μV/K in the median, and nine in ten by under 70. Our checks add no k-points between the lines that a note describes, so a value can occasionally be off by several times what they show, above all where many bands cross near an edge, as in a supercell."}, "notes": ["Each mass is that of one parabolic band with as many holes and the same conductivity or Seebeck coefficient. Those are of the holes alone, and count the undoped crystal's own among them.", "The values without an axis are for grains of all orientations side by side.", "While one sign of carrier conducts, the coefficient depends on how the relaxation time changes with energy, and not on its length. The second set of values has scattering in proportion to the density of states, which in doped crystals missed measurements by more, nearly always falling short, and sometimes had the wrong sign.", "Doping only moves the Fermi level in the static crystal's bands, which is crude at 10²¹ per cm³. Phonon drag and polarons are left out, and whether the crystal can be so doped or so heated isn't calculated."], "caution": "Some of these results are doubtful; see the notes after them.", "values": {"net_doping_per_cm3": [1e+18, 1e+19, 1e+20, 1e+21], "seebeck_coefficient_microvolt_per_K": {"300 K": [330, 158, 66, 29], "600 K": [454, 266, 127, 56], "900 K": [444, 345, 182, 81]}, "seebeck_coefficient_with_scattering_by_density_of_states_microvolt_per_K": {"300 K": [257, 89, 7, 1], "600 K": [362, 174, 38, 5], "900 K": [321, 238, 77, 12]}, "seebeck_coefficient_by_axis_microvolt_per_K": {"a": {"300 K": [320, 144, 47, 29], "600 K": [430, 240, 106, 53], "900 K": [483, 318, 161, 74]}, "b": {"300 K": [358, 188, 74, null], "600 K": [483, 292, 129, null], "900 K": [490, 352, 172, null]}, "c": {"300 K": [343, 177, 87, 35], "600 K": [491, 304, 157, 69], "900 K": [352, 385, 216, 100]}}, "conductivity_over_relaxation_time_1e18_per_ohm_m_s": {"300 K": [0.1, 0.88, 5.6, 32], "600 K": [0.072, 0.69, 5.2, 31], "900 K": [0.064, 0.55, 4.7, 30]}, "conductivity_over_relaxation_time_by_axis_1e18_per_ohm_m_s": {"a": {"300 K": [0.2, 1.7, 7.7, 37], "600 K": [0.12, 1.1, 7.1, 36], "900 K": [0.092, 0.83, 6.2, 35]}, "b": {"300 K": [0.046, 0.45, 4.3, null], "600 K": [0.043, 0.42, 3.8, null], "900 K": [0.04, 0.36, 3.2, null]}, "c": {"300 K": [0.057, 0.52, 4.8, 40], "600 K": [0.05, 0.49, 4.8, 41], "900 K": [0.059, 0.47, 4.6, 40]}}, "undoped_seebeck_coefficient_microvolt_per_K": {"600 K": -220, "900 K": -177}, "undoped_seebeck_coefficient_with_scattering_by_density_of_states_microvolt_per_K": {"600 K": -398, "900 K": -212}, "undoped_seebeck_coefficient_by_axis_microvolt_per_K": {"a": {"600 K": 239, "900 K": 250}, "b": {"600 K": -90, "900 K": null}, "c": {"600 K": -602, "900 K": -452}}, "undoped_conductivity_over_relaxation_time_1e18_per_ohm_m_s": {"600 K": 0.0012, "900 K": 0.033}, "undoped_conductivity_over_relaxation_time_by_axis_1e18_per_ohm_m_s": {"a": {"600 K": 0.0013, "900 K": 0.028}, "b": {"600 K": 0.00062, "900 K": 0.016}, "c": {"600 K": 0.0017, "900 K": 0.055}}, "undoped_carriers_of_each_sign_per_cm3": {"600 K": 6300000000000000.0, "900 K": 2.2e+17}, "fermi_level_below_the_valence_band_top_eV": {"300 K": [-0.03, 0.04, 0.18, 0.49], "600 K": [-0.14, -0.01, 0.16, 0.47], "900 K": [-0.28, -0.1, 0.11, 0.45]}, "conductivity_mass_in_electron_masses": {"300 K": [0.28, 0.32, 0.5, 0.89], "600 K": [0.39, 0.41, 0.54, 0.91], "900 K": [0.5, 0.51, 0.6, 0.94]}, "seebeck_mass_in_electron_masses": {"300 K": [0.28, 0.31, 0.48, 0.97], "600 K": [0.37, 0.39, 0.52, 0.95], "900 K": [0.48, 0.49, 0.59, 0.94]}, "highest_power_factor_over_relaxation_time_1e10_W_per_m_K2_s": {"300 K": null, "600 K": 9.7, "900 K": 20}, "doping_at_that_power_factor_per_cm3": {"300 K": null, "600 K": 1e+21, "900 K": 9e+20}, "seebeck_coefficient_at_that_power_factor_microvolt_per_K": {"300 K": null, "600 K": 56, "900 K": 86}, "with_a_coefficient_of_at_least_100_microvolt_per_K": {"highest_power_factor_over_relaxation_time_1e10_W_per_m_K2_s": {"300 K": 2.3, "600 K": 9.2, "900 K": 20}, "doping_at_that_power_factor_per_cm3": {"300 K": 2e+19, "600 K": 2e+20, "900 K": 6e+20}, "seebeck_coefficient_at_that_power_factor_microvolt_per_K": {"300 K": 127, "600 K": 101, "900 K": 100}}, "gap_of_these_bands_eV": 0.77}, "structure": {"cell": {"a": 6.591, "b": 15.734, "c": 4.156}, "sites": [["Ca", "2a", 0, 0, 0], ["Ca", "4g", 0.2853, 0.1966, 0], ["Ga", "4g", 0.1329, 0.4142, 0], ["As", "4g", 0.2432, 0.8343, 0], ["As", "4g", 0.2379, 0.5665, 0]], "relaxed_in": "r²SCAN", "starting_structure": "a calculated one from the Alexandria database"}, "ground_state": {"method": "r²SCAN", "program": "dft", "energy_above_hull_meV_per_atom": 0, "magnetic_order": "none"}, "notes_on_the_results": {"notes": ["The bands are r²SCAN's, corrected by a fit to HSE06's own levels at 36 k-points. Near the edges the fit misses a point that is left out of it by about 4 meV, on average.", "The bands have a gap of 0.77 eV, against a gap of 0.52 eV in r²SCAN with spin–orbit coupling. HSE06 was made self-consistent on a thin k-mesh, which can widen a narrow gap by about 0.05 eV.", "The sums count the calculated bands' states within 1.2 eV of the band edges, with BoltzTraP2's limit on the Fermi function's argument (fd._FD_XMAX) set to 60. For the second set, our script finds the mean squared velocity at each energy in bins of 0.005 meV, on up to eight randomly shifted k-meshes.", "BoltzTraP2 interpolated the bands from 400 k-points that symmetry leaves distinct, and misses further points near the edges by about 1 meV. The crystal's lattice planes lie up to 15.7 Å apart, so each k-point near a band edge was put on a line of 16 across the zone, at right angles to those planes. As a check, the sums were repeated with lines of half as many, and with a Fourier series that is smoother from one line to the next, each time with other random shifts. That changes the given tables of Seebeck coefficients and conductivities by 5% or less, with a coefficient's size taken as at least 86 μV/K and at most 500. Any that it changes by over 5%, or doesn't give, is null, as is an axis's coefficient wherever its conductivity is. So is any mass or power factor that rests on one, or itself changes by over 10%, or whose best doping isn't settled.", "The undoped crystal's own electrons and holes change the coefficient by 10 μV/K or more up to 10¹⁸ per cm³ at 900 K, and the second set's often at heavier doping and lower temperature too. Those values hang on the gap, and on giving electrons and holes the same relaxation time.", "The undoped values hang on the gap, and the coefficient above all on the assumption that electrons and holes have the same relaxation time. At 600 K they hold only for a perfect crystal, since a real one's defects can outnumber so few carriers. At 300 K so few carriers cross the gap that they aren't given.", "The highest power factor is sought among the dopings of 10¹⁷ to 10²¹ per cm³ that give the coefficient the carriers' own sign, and leave the Fermi level within 0.5 eV of the gap. At 600 K it is still rising at one of those limits. At 600 and 900 K its coefficient is under 100 μV/K in size, so the carriers' own conduction of heat would leave a poor thermoelectric.", "The remaining notes are on the crystal's structure and ground state.", "Learned potentials relaxed some other structures of this formula and put them higher, and DFT didn't calculate them, so one may still be lower.", "At its size, the gap in r²SCAN is typically 20 to 40% too narrow, by our tests, and can be under half the real one."]}, "run_times": {"this_property": ["r²SCAN+SOC single point with band energies, 7 runs (18 atoms, 48 k-points): from 27 s (bands at 9 k-points) to 2.3 min (bands at 58 k-points) on 16 vCPUs (Intel Xeon), summing to 7.9 min.", "Gaussian-process model of a hybrid's correction to the bands, 3 runs: 1 s each on 4 vCPUs (AMD EPYC), summing to 3 s.", "HSE06+SOC single point with band energies, 5 runs (18 atoms, 12 k-points, bands at 6 k-points, light settings): 2.5 to 3.5 min each on 32 vCPUs (Intel Xeon), summing to 14 min.", "r²SCAN+SOC single point with band energies, 4 runs (18 atoms, 48 k-points): from 3.1 min to 5.2 min (both of those: bands at 63 k-points) on 16 vCPUs (Intel Xeon), summing to 16 min.", "BoltzTraP2, band interpolation and Boltzmann transport, 3 runs (18 atoms, 12 bands): from 11 s (400 irreducible k-points) to 16 s (227 irreducible k-points) on 4 vCPUs (AMD EPYC), summing to 43 s.", "Together these used 14 vCPU-hours."]}}